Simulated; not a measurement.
{"formula": "CoGa5", "space_group": "I4/mcm", "property": "Bader charges", "method": {"name": "r²SCAN, with Bader's analysis of the density", "program": "our DFT code", "known_error": "In our tests on over 100 crystals, our DFT code's and VASP's mean charges of an element differed by 0.01 e in the median, and by about 0.3 e at most, in perchlorates, where our DFT code's match a calculation with all the electrons."}, "notes": ["Sites are numbered by element in the order of the structure's list, and are given only where an element's atoms differ by 0.05 e or more.", "A Bader charge is not an oxidation state: in a salt it's usually smaller, and in an alloy it also counts how the atoms share the space.", "Our own script averages the atoms' charges, and gives any maximum of the density on a bond between two like atoms of a non-metal or metalloid to those atoms.", "Electrons between the atoms, as in an electride, count as an atom's unless the density has a maximum there.", "The remaining notes are on the crystal's structure and ground state.", "r²SCAN puts the magnetic metals Cr, Fe and Co too low in energy beside many of their compounds, so one that has been made can seem unstable, most of all where that element is among its competing phases."], "structure": {"cell": {"a": 6.363, "c": 9.232}, "sites": [["Co", "4a", 0, 0, 0.25], ["Ga", "4c", 0, 0, 0], ["Ga", "16l", 0.1544, 0.6544, 0.145]], "relaxed_in": "r²SCAN", "starting_structure": "a guess, made by putting other elements into another crystal's structure, and relaxing or resizing it with learned potentials"}, "values": {"mean_charges_e": {"Co": -0.52, "Ga": 0.1}, "charges_of_unlike_sites_e": {"Ga1": 0.16, "Ga2": 0.09}, "mean_basin_volumes_Å3": {"Co": 13.3, "Ga": 16.0}}, "ground_state": {"method": "r²SCAN", "program": "our DFT code", "energy_above_hull_meV_per_atom": 17, "magnetic_order": "none"}, "run_times": {"this_property": ["Our DFT code, r²SCAN single point with Bader charges (12 atoms, 8×8×8 k-mesh): 22 s on 4 vCPUs (AMD EPYC)."]}}